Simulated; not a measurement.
{"formula": "Ge4SeS3", "space_group": "P-1", "property": "pair of antisites", "of": {"defect": "S and Se on each other's sites", "charge": 0}, "method": {"name": "r²SCAN+rVV10 supercell, relaxed in a fixed cell", "program": "dft", "known_error": "It wasn't checked against measurement; in seven tests a larger cell changed it by up to 0.34 eV, and may change it by more where the two atoms aren't neighbours or leave their sites."}, "notes": ["Two nearby atoms of unlike elements, from among S and Se, were exchanged in a supercell of 64 atoms that repeats every 11.5 Å, and all atoms were relaxed in the fixed cell.", "Only the neutral defect was calculated, though in a crystal with a gap a charged one may cost less.", "An element's sites are numbered in the order in which the structure lists them.", "The remaining notes are on the crystal's structure and ground state.", "The gap in r²SCAN+rVV10 is typically 20 to 30% too narrow, by our tests."], "values": {"energy_to_exchange_two_nearby_atoms_eV": -0.02}, "structure": {"cell": {"a": 5.772, "b": 5.772, "c": 11.264, "alpha": 101.97, "beta": 101.65, "gamma": 101.43}, "sites": [["Ge", "2i", 0.114, 0.2517, 0.117], ["Ge", "2i", 0.2436, 0.624, 0.6295], ["Ge", "2i", 0.2426, 0.8628, 0.3712], ["Ge", "2i", 0.3783, 0.2492, 0.8776], ["Se", "2i", 0.2989, 0.2984, 0.3498], ["S", "2i", 0.194, 0.2135, 0.6569], ["S", "2i", 0.2077, 0.6945, 0.1495], ["S", "2i", 0.2967, 0.8087, 0.8512]], "relaxed_in": "r²SCAN+rVV10", "starting_structure": "an ordered model of a disordered alloy, made by putting other elements into a structure from the Materials Project or the Crystallography Open Database and relaxing it with the learned potential PET-OMat"}, "ground_state": {"method": "r²SCAN+rVV10", "program": "dft", "energy_above_hull_meV_per_atom": 27, "magnetic_order": "none"}, "notes_on_the_results": {"notes": ["The cheapest pair is S1–Se (3.65 Å), whose exchange takes −0.02 eV. Since that is below zero, the crystal is lower with some atoms exchanged than in this order.", "The mean distance to the atoms that were nearest to each site goes from 2.43 to 2.55 Å with Se on S1's site (3 Ge) and from 2.55 to 2.43 Å with S on Se's site (3 Ge).", "The crystal's gap in r²SCAN+rVV10 is 1.24 eV, and the swap leaves no level deep in it, and no free electrons or holes.", "A learned potential (PET-OMat) gave DFT its first guesses, and found no other low minimum by pushing the atoms around this pair, leaving aside any in which it goes back. Also relaxed: S1–Se (3.66 Å), at the same energy; S1–Se (3.74 Å), at the same energy; S3–Se (3.62 Å), 0.01 eV higher; S2–Se (3.57 Å), 0.01 eV higher; S3–Se (3.57 Å), 0.01 eV higher; S2–Se (3.61 Å), 0.01 eV higher. The relaxation kept any symmetry that the pair has, which may be all that stops its atoms from going back."]}, "run_times": {"this_property": ["The learned potential PET-OMat, relaxations of a supercell with an antisite pair (64 atoms, 7 defect positions): 22 s on 16 vCPUs (Intel Xeon).", "r²SCAN+rVV10 relaxation in a fixed cell, 8 runs (64 atoms, 8 k-points): from 40 s to 55 s (both of those: 5 steps) on 16 vCPUs (AMD EPYC), summing to 6.4 min.", "r²SCAN+rVV10 single point, 22 runs: from 6 s (16 atoms, 72 k-points) to 96 s (64 atoms, 8 k-points, spin-polarised) on 16 vCPUs (AMD EPYC), summing to 21 min.", "r²SCAN+rVV10 single point (16 atoms, 32 k-points): 10 s on 4 vCPUs (AMD EPYC 9R45).", "Together these used 7.5 vCPU-hours.", "Its runs, timed or not, include those on the perfect crystal."]}}